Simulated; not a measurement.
{"formula": "NaLi4Pa3Se8", "space_group": "R-3m", "property": "magnetic ground state among collinear orders", "method": {"name": "r²SCAN", "program": "dft", "known_error": "On compounds of Ce, Yb and the actinides in our tests, it told rightly whether a magnet has a net moment or is an antiferromagnet in 29 of 41, and gave moments to 30 of 43 that have no magnetic order. Its competing phases and elements may have used any of our builds. Put on one zero, their energies agreed within 0.13 meV per atom in nine of ten, but about one magnetic run in fifty ended in another state."}, "notes": ["The moments are spins alone, and a site's is that within a sphere whose radius is about 0.4 of its atom's shortest bond.", "The values with spin–orbit coupling rest on a further run, with no atom moved and the spins started along c. All the others leave it out.", "The polarisation is averaged over about 0.1 eV.", "Few compounds of Pa have been made, so a missing competing phase is likelier than usual.", "A partly filled 5f shell has several states in r²SCAN, and a calculation can end in one that is up to 0.1 eV per atom above the lowest, with another gap and another ranking of the magnetic orders.", "The moments on protactinium are the spins alone, without the orbital moment, which opposes the spin and is usually as large or larger. The real moments on protactinium, and their order, may be quite different, or they may vanish.", "r²SCAN can give a metal moments that are too large, or that the real one lacks, and can choose the wrong order."], "caution": "Some of these results are doubtful; see the notes after them.", "values": {"magnetic_order": "ferromagnetic", "kind_of_order_is_decided_in_this_method": true, "net_moment_μB_per_formula_unit": 4.0, "magnetisation_T": 0.12, "site_moments_μB": {"Pa": 1.11}, "spin_polarisation_at_fermi_level_percent": 100, "whole_band_gap_of_the_insulating_spin_eV": 2.39, "with_spin_orbit": {"sizes_of_spin_moments_μB": {"Pa": 1.01}, "net_spin_moment_μB_per_formula_unit": 3.77}, "without_it_on_the_same_k_points": {"sizes_of_spin_moments_μB": {"Pa": 1.11}, "net_spin_moment_μB_per_formula_unit": 4.0}, "list_of_orders": [{"order": "parallel spins", "energy_meV_per_magnetic_atom": 0}, {"order": "spins opposed in none of the Pa–Pa pairs at 4.11 Å and all at 6.94 Å", "energy_meV_per_magnetic_atom": 5.6}, {"order": "spins opposed in 1/3 of the Pa–Pa pairs at 4.11 Å and 1/3 at 6.94 Å", "energy_meV_per_magnetic_atom": 54}, {"order": "spins opposed in 1/3 of the Pa–Pa pairs at 4.11 Å and 1/6 at 6.94 Å", "energy_meV_per_magnetic_atom": 54}]}, "structure": {"cell": {"a": 8.211, "c": 19.577}, "sites": [["Na", "3a", 0, 0, 0], ["Li", "3b", 0, 0, 0.5], ["Li", "9d", 0.5, 0, 0.5], ["Pa", "9e", 0.5, 0, 0], ["Se", "6c", 0, 0, 0.2469], ["Se", "18h", 0.1624, 0.8376, 0.5819]], "relaxed_in": "r²SCAN", "starting_structure": "a calculated one from the Alexandria database"}, "ground_state": {"method": "r²SCAN", "program": "dft", "energy_above_hull_meV_per_atom": 31}, "notes_on_the_results": {"notes": ["By their coarse meshes of k-points, the list's energies can be several meV off.", "This is the lowest state found from nine collinear starts. The list's distances and energies, per Pa, are from rougher runs with fewer k-points, on the structure relaxed from parallel spins. With the full k-points, and relaxed only where that promised a gain, the best other state lies 5.0 meV per Pa higher. The list leaves out further states, from +54 up.", "It is a half-metal, with its gap in the minority spin. r²SCAN puts the filled 5f levels of protactinium too high and the empty ones too low, which can close a gap, and then makes its magnetic order and spin polarisation unreliable.", "Spin–orbit coupling takes the ground state's density of states at the Fermi level from 0.41 to 0.50 per eV per atom."]}}